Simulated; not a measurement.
{"formula": "Cr3AlB4", "space_group": "Pmmm", "property": "surface energy and work function", "of": {"face": "(0 0 1)", "terminations": ["Cr, with B at 0.61 Å beneath it as cut", "Al, with Cr at 1.62 Å beneath it as cut"]}, "method": {"name": "r²SCAN on a slab", "program": "dft", "known_error": "In our r²SCAN tests on four faces of Fe and Ni, work functions were 0.25 to 1.0 eV too low, and Fe's mean surface energy matched measurement; other magnets' are untested."}, "notes": ["Those differ slightly, which adds to the error of any difference between the runs, and can by itself fail a check.", "The slab was started in the crystal's magnetic order, and no other was tried at the face.", "The surface stress is rough: in our test on one face of a metal, it went from 0.8 to 1.9 N/m with the mesh and the thickness.", "The moments are sizes, for each element's outermost atoms, however deep those lie. Each is within a sphere whose radius is about 0.4 of its atom's shortest bond, so a change in that bond at the face changes the value by that alone.", "The cut breaks 46.1 Cr–Al (2.64 Å) and 11.5 Al–B (2.23 Å) bonds per nm², for the two new faces together.", "The slab's two sides differ, so its energy and stress are their means, and any pair of numbers is in the order of the terminations.", "The slab is bare and stoichiometric. A learned potential (PET-OMat) chose its cut and starting positions, from which r²SCAN relaxed it, with its middle held. A reconstruction may have been missed, and no other thickness was tried.", "The remaining notes are on the crystal's structure and ground state.", "r²SCAN can give a metal moments that are too large, or that the real one lacks, and can choose the wrong order."], "caution": "Some of these results are doubtful; see the notes after them.", "structure": {"cell": {"a": 2.971, "b": 2.923, "c": 8.041}, "sites": [["Cr", "1a", 0, 0, 0], ["Cr", "2r", 0, 0.5, 0.2988], ["Al", "1d", 0.5, 0, 0.5], ["B", "2s", 0.5, 0, 0.2226], ["B", "2t", 0.5, 0.5, 0.1075]], "relaxed_in": "r²SCAN", "starting_structure": "a measured one from the Crystallography Open Database", "slab": {"atoms": 32, "thickness_A": 16.1, "surface_cell": {"a": 2.97, "b": 5.85, "gamma": 90.0}}}, "values": {"mean_surface_energy_J_per_m2": 2.3, "work_function_eV": [4.3, 4.0], "mean_tensile_surface_stress_averaged_over_directions_N_per_m": 0.9, "outer_atoms_move_out_from_slab_middle_A": [{"Cr": 0.06}, {"Al": 0.01}], "moment_within_spheres_of_topmost_atoms_μB": [{"Cr": 2.63}, {"Cr": 0.08}], "their_moment_within_spheres_in_the_crystal_μB": [{"Cr": 0.76}, {"Cr": 0.76}]}, "ground_state": {"method": "r²SCAN", "program": "dft", "energy_above_hull_meV_per_atom": 0, "magnetic_order": "antiferromagnetic", "kind_of_order_is_decided_in_this_method": false}, "notes_on_the_results": {"notes": ["Another cut of this face, which the learned potential puts about as low or lower, wasn't calculated to the end or failed a check.", "The remaining notes are on the crystal's structure and ground state.", "The magnetic order is undecided, since the lowest states are too close to rank with confidence.", "In its magnetic order, a distortion shifts atoms by up to 0.02 Å, which is averaged out in the structure that is given."]}, "run_times": {"this_property": ["The learned potential PET-OMat, first guess at the structure, which DFT may not use (16 atoms): 9 s on 4 vCPUs (AMD EPYC).", "The learned potential PET-OMat, screening and relaxations of candidate slabs, 3 runs (at most 96 atoms): from 58 s (1 face) to 4.3 min (12 faces) on 16 vCPUs, summing to 6.4 min.", "r²SCAN relaxation in a fixed cell, 3 runs (spin-polarised, cell with vacuum): from 91 s to 96 s (both of those: 64 atoms, 39 k-points, 5 steps) on 16 vCPUs (AMD EPYC), summing to 4.7 min.", "r²SCAN single point, 8 runs (spin-polarised): from 40 s (16 atoms, 1,710 k-points) to 4.3 min (64 atoms, 95 k-points, cell with vacuum) on 16 vCPUs, summing to 17 min.", "r²SCAN relaxation in a fixed cell, with its SCF unconverged (64 atoms, 52 k-points, spin-polarised, cell with vacuum): 35 min on 16 vCPUs (AMD EPYC).", "r²SCAN relaxation in a fixed cell (64 atoms, 52 k-points, spin-polarised, cell with vacuum, 7 steps): 73 min on 32 vCPUs (AMD EPYC).", "r²SCAN relaxation in a fixed cell (64 atoms, 49 k-points, spin-polarised, cell with vacuum, 7 steps): 68 min on 16 vCPUs (AMD EPYC).", "r²SCAN single point (64 atoms, 76 k-points, spin-polarised, cell with vacuum): 24 min on 16 vCPUs (AMD EPYC).", "Together these used 80 vCPU-hours.", "These runs were for 5 cuts of its faces together."]}}